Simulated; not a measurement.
{"formula": "TaFe2B", "space_group": "Cmcm", "property": "Bader charges", "method": {"name": "r²SCAN, with Bader's analysis of the density", "program": "our DFT code", "known_error": "In our tests on over 100 crystals, our DFT code's and VASP's mean charges of an element differed by 0.01 e in the median, and by about 0.3 e at most, in perchlorates, where our DFT code's match a calculation with all the electrons."}, "notes": ["A Bader charge is not an oxidation state: in a salt it's usually smaller, and in an alloy it also counts how the atoms share the space.", "Our own script averages the atoms' charges, and gives any maximum of the density on a bond between two like atoms of a non-metal or metalloid to those atoms.", "Electrons between the atoms, as in an electride, count as an atom's unless the density has a maximum there.", "The values leave out spin–orbit coupling.", "The remaining notes are on the crystal's structure and ground state.", "r²SCAN puts the magnetic metals Cr, Fe and Co too low in energy beside many of their compounds, so one that has been made can seem unstable, most of all where that element is among its competing phases.", "r²SCAN can give a metal moments that are too large, or that the real one lacks, and can choose the wrong order."], "caution": "The crystal's structure or ground state is in some doubt; see the notes after the results.", "structure": {"cell": {"a": 3.074, "b": 8.764, "c": 6.569}, "sites": [["Ta", "4c", 0, 0.0544, 0.25], ["Fe", "8f", 0, 0.3487, 0.0537], ["B", "4c", 0, 0.7699, 0.25]], "relaxed_in": "r²SCAN", "starting_structure": "a calculated one from the Alexandria database"}, "values": {"mean_charges_e": {"Ta": 1.25, "Fe": -0.13, "B": -0.98}, "mean_basin_volumes_Å3": {"Ta": 13.0, "Fe": 11.1, "B": 9.1}}, "ground_state": {"method": "r²SCAN", "program": "our DFT code", "energy_above_hull_meV_per_atom": 89, "magnetic_order": "antiferromagnetic"}, "notes_on_the_results": {"notes": ["The remaining notes are on the crystal's structure and ground state.", "Against the structure on which the magnetic orders were first compared, the lowest one's relaxation strains the crystal by up to 1.4% and shifts atoms by up to 0.06 Å."]}, "run_times": {"this_property": ["Our DFT code, r²SCAN single point with Bader charges (16 atoms, 480 k-points, spin-polarised): 36 s on 16 vCPUs (AMD EPYC)."]}}